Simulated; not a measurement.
{"material": "amorphous Dy₀.₆Hf₀.₄O₁.₇ on GaN", "family": "amorphous insulators on GaN and silicon carbide", "design": {"channel": "GaN", "host": "Dy", "guest": "Hf", "share": 0.4, "nitrogen": 0}, "what": "one cell of amorphous Dy₀.₆Hf₀.₄O₁.₇", "formula": "Dy22Hf15O63", "method": "Quenched from the melt with the learned potential PET-MAD, which also gave the vibrations, and relaxed with its cell in r²SCAN (our DFT code). The gap with vibrations is from one snapshot, so its difference from the gap at rest is noisy. A gap is at Γ. It passes over one filled level for every 20 anions, and up to as many empty ones that are spread over fewer than ten atoms. The optical permittivity is from r²SCAN in VASP.", "check_against_measurements": {"summary": "Barriers for holes were compared with 18 photoemission values from three groups, mostly of simple oxides on GaN. A change of insulator within one group's values was 0.63 eV off, against 1.03 eV for predicting no change, but among the metal oxides alone it was hardly better than predicting no change. Barriers for electrons failed the same check (1.6 eV off, no better than no change), and oxynitrides, the interface's own dipole and the other properties are unchecked.", "properties": {"barrier for holes": {"bar": "missed, with an error in a change of 0.63 eV, where 0.5 was allowed and predicting no change gives 1.03", "least_change_taken_as_resolved": "0.65 eV"}}, "failed": {"barrier for electrons": "an error in a change of 1.63 eV, against a bar of 0.50 and 1.60 for predicting no change"}}, "known_limit": "Against 12 measured cases on GaN and SiC, ten of this method's conduction edges were within about 0.8 eV, as often high as low. MgO's was about 3 eV too low, and that of an oxide of Al and Ti 1.5 eV too high. So a change in the barrier for electrons between insulators was no better than predicting none. Where our DFT code holds a lanthanide's 4f shell in the core, it uses pslibrary's PAW files with an added f projector. That projector was set by agreement with VASP, so a repeat in VASP isn't wholly independent.", "caveats": ["The learned potential treated Dy as Y. DFT has Dy with its 4f shell in the core, so the edges leave out any 4f levels.", "By our own rule, a cell is partly crystallised if its cations' strongest Bragg peak is over half a perfect crystal's. Glassy ones have 0.15 to 0.4 of it, and some lie between.", "The hybrid's gaps of these glasses can miss those of real films by about 2 eV either way. Silica's is 9.9 eV against a measured 8.9 (Afanas'ev and Stesmans, 2000), and MgO's barriers on GaN are 2.3 eV for holes and 0.1 for electrons, against a measured 1.2 and 2.8 (Supardan and colleagues, 2019)."], "quench_ps": 13.8, "partly_crystallised": false, "density_g_cm3": 8.425, "optical_permittivity_zz": 3.822, "gap_ev": {"r2scan": 4.33, "hse06": 5.32, "dielectric_dependent_pbe0": 6.164, "dielectric_dependent_pbe0_with_vibrations": 5.985}, "cations": {"Dy": {"anions_around": 6.5, "median_bond_angstrom": 2.285}, "Hf": {"anions_around": 5.933, "median_bond_angstrom": 2.096}}, "largest_force_left_ev_angstrom": 0.047, "structure_from_learned_potential": {"lattice_angstrom": [[11.244, 0.0, 0.0], [0.0, 11.244, 0.0], [0.0, 0.0, 11.244]], "sites_fractional": [["Dy", 0.1517, 0.081, 0.7827], ["O", 0.3171, 0.9628, 0.6985], ["O", 0.6012, 0.9808, 0.2809], ["Hf", 0.7259, 0.835, 0.7072], ["Dy", 0.216, 0.1978, 0.0794], ["Hf", 0.5194, 0.6859, 0.1085], ["Hf", 0.4583, 0.2055, 0.9002], ["Dy", 0.103, 0.7159, 0.7462], ["O", 0.2416, 0.1811, 0.6301], ["O", 0.2348, 0.3163, 0.2515], ["O", 0.7095, 0.4833, 0.4715], ["Dy", 0.2154, 0.2598, 0.4417], ["O", 0.0683, 0.7598, 0.4613], ["O", 0.0946, 0.223, 0.9249], ["O", 0.5265, 0.1583, 0.7343], ["Hf", 0.9509, 0.8813, 0.5276], ["Dy", 0.6738, 0.1418, 0.3677], ["O", 0.4214, 0.2741, 0.5357], ["Dy", 0.2652, 0.6279, 0.9755], ["Hf", 0.628, 0.601, 0.3598], ["O", 0.8315, 0.2157, 0.7199], ["O", 0.5166, 0.6811, 0.4828], ["O", 0.6042, 0.5401, 0.1931], ["O", 0.8339, 0.9838, 0.0926], ["Hf", 0.6922, 0.1128, 0.6573], ["Dy", 0.7988, 0.6628, 0.9576], ["O", 0.5451, 0.2346, 0.2687], ["O", 0.4225, 0.7132, 0.8406], ["Hf", 0.5646, 0.3834, 0.5475], ["Dy", 0.0043, 0.846, 0.0089], ["Dy", 0.5312, 0.4869, 0.8508], ["O", 0.8039, 0.9752, 0.6035], ["Hf", 0.4059, 0.1033, 0.6074], ["O", 0.0082, 0.4999, 0.2798], ["Dy", 0.8877, 0.3783, 0.3701], ["Dy", 0.7433, 0.844, 0.2236], ["O", 0.0839, 0.8988, 0.6619], ["Dy", 0.3688, 0.9, 0.8939], ["O", 0.4417, 0.5449, 0.0223], ["O", 0.33, 0.55, 0.2501], ["Dy", 0.9814, 0.0529, 0.2947], ["O", 0.2918, 0.7278, 0.6106], ["O", 0.8659, 0.9117, 0.3679], ["O", 0.5582, 0.8478, 0.6262], ["O", 0.5736, 0.0546, 0.5242], ["Hf", 0.1703, 0.4842, 0.2073], ["Dy", 0.3388, 0.5936, 0.4406], ["O", 0.0185, 0.2556, 0.4701], ["O", 0.8689, 0.7451, 0.6295], ["O", 0.1958, 0.5501, 0.8024], ["O", 0.9854, 0.6601, 0.8929], ["O", 0.6608, 0.9851, 0.7848], ["Hf", 0.9415, 0.1505, 0.0], ["O", 0.7866, 0.6807, 0.3399], ["O", 0.8425, 0.2001, 0.3062], ["Hf", 0.2224, 0.8862, 0.528], ["Dy", 0.2443, 0.8456, 0.2108], ["O", 0.2909, 0.0326, 0.1731], ["O", 0.3038, 0.0909, 0.9066], ["O", 0.4077, 0.246, 0.0721], ["O", 0.1879, 0.8097, 0.9031], ["O", 0.038, 0.1567, 0.1466], ["O", 0.6911, 0.2522, 0.5285], ["O", 0.4945, 0.464, 0.3961], ["O", 0.1476, 0.666, 0.1518], ["O", 0.6546, 0.4097, 0.7074], ["Dy", 0.2762, 0.403, 0.6837], ["O", 0.5579, 0.7547, 0.2704], ["Dy", 0.7911, 0.5519, 0.6413], ["Dy", 0.5049, 0.8803, 0.4301], ["O", 0.1796, 0.4456, 0.0391], ["Dy", 0.4734, 0.0837, 0.1682], ["O", 0.3743, 0.7868, 0.0731], ["Dy", 0.4622, 0.3983, 0.2002], ["O", 0.9287, 0.461, 0.5399], ["O", 0.0886, 0.995, 0.4514], ["O", 0.3474, 0.0076, 0.4647], ["Hf", 0.7629, 0.3333, 0.866], ["O", 0.6459, 0.7878, 0.0397], ["O", 0.3817, 0.3482, 0.8342], ["Hf", 0.9569, 0.3159, 0.6323], ["O", 0.8898, 0.4386, 0.7674], ["O", 0.652, 0.6682, 0.7394], ["O", 0.2287, 0.4415, 0.4949], ["O", 0.0092, 0.012, 0.9075], ["O", 0.3112, 0.7978, 0.3858], ["O", 0.7674, 0.1455, 0.9341], ["O", 0.8781, 0.7328, 0.119], ["Dy", 0.9826, 0.7009, 0.2835], ["O", 0.596, 0.3102, 0.9296], ["O", 0.8969, 0.3313, 0.984], ["Dy", 0.0489, 0.4242, 0.8918], ["O", 0.5316, 0.0271, 0.9879], ["O", 0.0582, 0.8869, 0.1961], ["O", 0.7117, 0.5014, 0.9269], ["Hf", 0.4676, 0.7013, 0.67], ["O", 0.8066, 0.8419, 0.8728], ["O", 0.0988, 0.3307, 0.7247], ["Hf", 0.7079, 0.9791, 0.9579], ["O", 0.4481, 0.5166, 0.6484]]}, "structure_after_r2scan": {"lattice_angstrom": [[11.303, -0.071, 0.395], [-0.071, 10.851, 0.033], [0.395, 0.033, 11.682]], "sites_fractional": [["Dy", 0.1613, 0.1, 0.7983], ["O", 0.3099, 0.9609, 0.7367], ["O", 0.6016, 0.9843, 0.278], ["Hf", 0.7015, 0.8413, 0.6918], ["Dy", 0.213, 0.1934, 0.0848], ["Hf", 0.5325, 0.6897, 0.1123], ["Hf", 0.4589, 0.2158, 0.9034], ["Dy", 0.1436, 0.7455, 0.7746], ["O", 0.2494, 0.1711, 0.6322], ["O", 0.1674, 0.2729, 0.2658], ["O", 0.7163, 0.5063, 0.4781], ["Dy", 0.1945, 0.218, 0.4513], ["O", 0.0578, 0.7704, 0.435], ["O", 0.0964, 0.2276, 0.9389], ["O", 0.5169, 0.15, 0.7433], ["Hf", 0.9357, 0.8859, 0.5201], ["Dy", 0.6808, 0.1438, 0.3599], ["O", 0.4413, 0.2686, 0.5648], ["Dy", 0.2753, 0.6165, 0.9896], ["Hf", 0.633, 0.6074, 0.3578], ["O", 0.8212, 0.2286, 0.7173], ["O", 0.5151, 0.6886, 0.48], ["O", 0.6215, 0.5457, 0.1904], ["O", 0.8309, 0.9798, 0.0668], ["Hf", 0.6856, 0.1299, 0.6472], ["Dy", 0.8149, 0.6729, 0.9595], ["O", 0.5585, 0.2343, 0.2579], ["O", 0.4048, 0.7077, 0.8318], ["Hf", 0.5703, 0.3935, 0.5477], ["Dy", 0.0175, 0.8683, 0.026], ["Dy", 0.5331, 0.5053, 0.8411], ["O", 0.7961, 0.9906, 0.5935], ["Hf", 0.4091, 0.0809, 0.6202], ["O", 0.001, 0.4939, 0.2924], ["Dy", 0.8798, 0.3766, 0.3989], ["Dy", 0.752, 0.8568, 0.2175], ["O", 0.0707, 0.8763, 0.6383], ["Dy", 0.3769, 0.9068, 0.9052], ["O", 0.4565, 0.5465, 0.027], ["O", 0.3248, 0.5016, 0.2631], ["Dy", 0.9978, 0.0692, 0.2953], ["O", 0.2792, 0.7246, 0.6026], ["O", 0.8644, 0.9358, 0.3633], ["O", 0.5296, 0.8698, 0.6285], ["O", 0.5745, 0.0638, 0.5184], ["Hf", 0.1616, 0.4598, 0.2182], ["Dy", 0.3428, 0.5709, 0.4394], ["O", 0.0057, 0.2447, 0.4906], ["O", 0.8353, 0.752, 0.5996], ["O", 0.196, 0.556, 0.8241], ["O", 0.9935, 0.7031, 0.8944], ["O", 0.6645, 0.9989, 0.777], ["Hf", 0.9345, 0.1456, 0.9944], ["O", 0.7858, 0.6977, 0.3305], ["O", 0.8556, 0.2081, 0.2985], ["Hf", 0.2006, 0.865, 0.5028], ["Dy", 0.2479, 0.8354, 0.2092], ["O", 0.2993, 0.03, 0.1825], ["O", 0.3045, 0.1016, 0.923], ["O", 0.4084, 0.2502, 0.0786], ["O", 0.2006, 0.8212, 0.9422], ["O", 0.0393, 0.0929, 0.115], ["O", 0.7065, 0.2645, 0.5111], ["O", 0.5083, 0.4606, 0.3925], ["O", 0.1613, 0.6476, 0.1618], ["O", 0.6488, 0.407, 0.7016], ["Dy", 0.2904, 0.3778, 0.6752], ["O", 0.5563, 0.7556, 0.269], ["Dy", 0.789, 0.556, 0.6554], ["Dy", 0.4979, 0.8826, 0.4232], ["O", 0.1804, 0.4252, 0.0532], ["Dy", 0.4812, 0.0834, 0.1629], ["O", 0.3875, 0.7831, 0.0755], ["Dy", 0.4839, 0.3994, 0.1908], ["O", 0.9313, 0.4662, 0.5546], ["O", 0.102, 0.0135, 0.443], ["O", 0.342, 0.9924, 0.4826], ["Hf", 0.7667, 0.3383, 0.8685], ["O", 0.6584, 0.7977, 0.0444], ["O", 0.3843, 0.3583, 0.8366], ["Hf", 0.9646, 0.3218, 0.6461], ["O", 0.904, 0.4458, 0.776], ["O", 0.6215, 0.6682, 0.7123], ["O", 0.2331, 0.4127, 0.5011], ["O", 0.001, 0.0151, 0.8854], ["O", 0.3098, 0.7798, 0.3746], ["O", 0.7665, 0.1488, 0.929], ["O", 0.8881, 0.7378, 0.1179], ["Dy", 0.9811, 0.6972, 0.2761], ["O", 0.5961, 0.3252, 0.9303], ["O", 0.8909, 0.336, 0.9838], ["Dy", 0.0597, 0.4207, 0.8966], ["O", 0.5338, 0.0261, 0.9841], ["O", 0.0643, 0.8773, 0.2069], ["O", 0.7163, 0.525, 0.8919], ["Hf", 0.4486, 0.7064, 0.6607], ["O", 0.7717, 0.8212, 0.8452], ["O", 0.1051, 0.313, 0.736], ["Hf", 0.7058, 0.9735, 0.9407], ["O", 0.4399, 0.5161, 0.6322]]}, "run_times": ["r²SCAN and HSE06 on the channel's crystal in our DFT code (4 atoms): 11 s on 16 vCPUs (Intel Xeon).", "melt, quench and vibrations of the glass with PET-MAD, 6 runs (100 atoms): 856 to 1,541 s each on 4 vCPUs (AMD EPYC, Intel Xeon).", "r²SCAN relaxation of the glass in our DFT code, 6 runs (100 atoms): 119 to 404 s each on 16 vCPUs (AMD EPYC, Intel Xeon).", "levels of the glass in our DFT code, once with HSE06 and twice with dielectric-dependent PBE0, 6 runs (100 atoms): 365 to 754 s each on 16 vCPUs (AMD EPYC).", "melt and quench of the insulator on the channel with PET-MAD, 10 runs (285 atoms): 618 to 1,987 s each on 16 vCPUs (AMD EPYC, Intel Xeon).", "r²SCAN relaxation of the stack in our DFT code, 10 runs (375 atoms): 428 to 2,221 s each on 16 vCPUs (Intel Xeon)."]}